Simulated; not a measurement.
{"formula": "PuSnBr6", "space_group": "C2/m", "property": "band gap", "method": {"name": "HSE06, without phonons or spin–orbit coupling", "program": "dft", "known_error": "We have no test on such magnets, and in our tests on four magnetic dioxides of actinides HSE06 missed the measured gap by 0.3 eV on average."}, "notes": ["Whether the gap is direct is judged in the zone of the magnetic cell, which is 4 times as large as the crystal's primitive cell and folds its bands.", "HSE06 with spin–orbit coupling isn't set up here for magnets.", "Spin–orbit coupling, which is left out, splits a partly filled f shell, and may change this gap markedly.", "The remaining notes are on the crystal's structure and ground state.", "A partly filled 5f shell has several states in r²SCAN, and a calculation can end in one that is up to 0.1 eV per atom above the lowest, with another gap and another ranking of the magnetic orders.", "r²SCAN puts the filled 5f levels of plutonium too high and the empty ones too low, so the real gap may be much wider than r²SCAN's, as it was by 1.5 to 2 eV in our tests of three dioxides.", "The ground state's band edges weren't searched for again with spin–orbit coupling, so its gap with that may be too wide. The ground state's two gaps alone don't show whether spin–orbit coupling has inverted the bands.", "r²SCAN+rVV10 can choose the wrong magnetic order, or give one to a crystal that really has none."], "caution": "The crystal's structure or ground state is in some doubt; see the notes after the results.", "values": {"band_gap_eV": 0.51, "gap_type": "indirect", "least_direct_gap_eV": 0.61, "band_gap_with_spin_orbit_eV": null}, "structure": {"cell": {"a": 7.084, "b": 11.505, "c": 7.036, "beta": 106.21}, "sites": [["Pu", "2a", 0, 0, 0], ["Sn", "2d", 0, 0.5, 0.5], ["Br", "4i", 0.2563, 0, 0.7689], ["Br", "8j", 0.2329, 0.165, 0.2475]], "relaxed_in": "r²SCAN+rVV10", "starting_structure": "a calculated one from the Alexandria database"}, "ground_state": {"method": "r²SCAN+rVV10", "program": "dft", "energy_above_hull_meV_per_atom": 82, "band_gap_eV": 0.11, "band_gap_with_spin_orbit_eV": 0.23, "magnetic_order": "antiferromagnetic", "kind_of_order_is_decided_in_this_method": false}, "notes_on_the_results": {"notes": ["The remaining notes are on the crystal's structure and ground state.", "The ground state's moments on plutonium are the spins alone, without the orbital moments that spin–orbit coupling brings. The real moments on plutonium, and their order, may be quite different, or they may vanish."]}, "run_times": {"this_property": ["HSE06 single point with band energies, 3 runs (32 atoms, 9 k-points, spin-polarised): from 38 min (bands at 5 k-points) to 61 min (bands at 10 k-points) on 32 vCPUs (Intel Xeon), summing to 2.7 h.", "PBEsol+U single point, 2 runs (32 atoms, 9 k-points, spin-polarised): 55 s to 1.8 min each on 4 vCPUs (Intel Xeon).", "PBEsol+U search for the lowest filling of the orbitals (32 atoms, 9 k-points, spin-polarised, light settings): 6.9 min on 16 vCPUs (Intel Xeon).", "Together these used 88 vCPU-hours."]}}